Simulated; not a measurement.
{"formula": "Cs2VBr2Cl4", "space_group": "I4/mmm", "property": "effective masses", "method": {"name": "r²SCAN+U+rVV10 without spin–orbit coupling or phonons, as the bare bands' conductivity masses, averaged over each edge's carriers at 300 K", "program": "The DFT code and BoltzTraP2 26.3.1"}, "notes": ["A carrier's mass is the harmonic mean over directions.", "The distance to the next band is the least at one k-point, among the states within 0.1 eV of the edge.", "The masses are averaged over magnetic domains.", "A density-of-states mass is that of one band with both spins which would hold as many carriers.", "The moments are held in their order, which a real crystal may have lost at 300 K. Another order, even of nearly the same energy, can halve or double a heavy mass.", "These masses can depend strongly on the U, and with the same U two codes differed by a quarter in one of our tests. Real carriers in such a crystal may hop as small polarons, which are left out.", "Coordinates of k are in the reciprocal axes of the conventional cell.", "The remaining notes are on the crystal's structure and ground state.", "In our tests on five chlorides and bromides, the gap in r²SCAN with a U was up to 1.5 eV too narrow.", "r²SCAN+U+rVV10 can choose the wrong magnetic order, or give one to a crystal that really has none.", "A U can give moments to a compound with one d electron that really has none, as it does the metal SrVO₃, and VO₂, whose ions really pair."], "caution": "Some of these results are doubtful; see the notes after them.", "structure": {"cell": {"a": 7.335, "c": 10.101}, "sites": [["Cs", "4d", 0, 0.5, 0.25], ["V", "2a", 0, 0, 0], ["Br", "4e", 0, 0, 0.2486], ["Cl", "8h", 0.2231, 0.2231, 0]], "relaxed_in": "r²SCAN+U+rVV10 (U = 1 eV on V)", "starting_structure": "a calculated one from the Alexandria database"}, "values": {"electron_mass_mₑ": 3.6, "electron_masses_by_direction_mₑ": {"in the ab plane": 3.1, "along c": 5.4}, "electron_density_of_states_mass_mₑ": 1.9, "effective_density_of_conduction_states_at_300_K_per_cm3": 6.8e+19, "conduction_bottom_at": "zone-boundary point k = (0, 0, 1)", "distance_to_the_next_conduction_band_of_its_spin_eV": 0.14, "distance_to_the_conduction_bottom_of_the_other_spin_eV": 0.84, "hole_mass_mₑ": 3.5, "hole_masses_by_direction_mₑ": {"in the ab plane": 3.2, "along c": 4.5}, "hole_density_of_states_mass_mₑ": 2.4, "effective_density_of_valence_states_at_300_K_per_cm3": 9.5e+19, "valence_top_at": "zone-boundary point k = (0, 0, 1)", "distance_to_the_next_valence_band_of_its_spin_eV": 0.03, "distance_to_the_valence_top_of_the_other_spin_eV": 0.09}, "ground_state": {"method": "r²SCAN+U+rVV10", "program": "dft", "energy_above_hull_meV_per_atom": 14, "magnetic_order": "ferromagnetic", "kind_of_order_is_decided_in_this_method": false}, "notes_on_the_results": {"notes": ["HSE06 puts the valence top at Γ, so the holes' masses may differ from these.", "The gap of these bands, 0.90 eV, is well under HSE06's, 1.96, but HSE06 can overstate the gaps of such compounds, so either may be the nearer.", "The remaining notes are on the crystal's structure and ground state.", "The magnetic order is undecided, since the lowest states are too close to rank with confidence. The spins lie 7.2 Å or more apart and hardly couple, so they would be paramagnetic at all but the lowest temperatures.", "The gap depends on the order: in r²SCAN+U+rVV10 and on the same k-points, another state, with opposed spins and no net moment, has a gap that is 0.19 eV wider."], "on_the_method": {"known_error": "We have no test on magnets or on bands as narrow as its electrons' and holes', whose masses depend strongly on the functional and the U, and whose real carriers often hop as small polarons."}}, "run_times": {"this_property": ["r²SCAN+U+rVV10 single point with band energies, 5 runs (9 atoms, 144 k-points, spin-polarised): from 18 s (bands at 38 k-points) to 65 s (bands at 320 k-points) on 16 vCPUs, summing to 2.9 min.", "BoltzTraP2, band interpolation and Boltzmann transport (9 atoms, 13 bands, 337 irreducible k-points): 7 s on 4 vCPUs (AMD EPYC).", "Together these used 47 vCPU-minutes."]}}